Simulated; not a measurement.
{"formula": "NiMn3O8", "space_group": "R-3m", "property": "magnetic ground state among collinear orders", "method": {"name": "r²SCAN+U+rVV10 (U = 2.4 eV on Ni and 1.7 eV on Mn)", "program": "dft", "known_error": "On oxides and halides with a U in our tests, it told rightly whether a magnet has a net moment or is an antiferromagnet in 158 of 184, missed measured ordered moments by 0.3 μB on average, and gave an order to 10 of 11 that really have none. Its competing phases and elements may have used any of our builds. Put on one zero, their energies agreed within 0.13 meV per atom in nine of ten, but about one magnetic run in fifty ended in another state."}, "notes": ["The moments are spins alone, and a site's is that within a sphere whose radius is about 0.4 of its atom's shortest bond.", "A label such as O1 counts that element's sites, in the structure's order.", "In our tests on oxides, the gap in r²SCAN with a U missed measured ones by 0.5 eV on average, and was about as often too wide as too narrow."], "caution": "Some of these results are doubtful; see the notes after them.", "values": {"magnetic_order": "ferromagnetic", "kind_of_order_is_decided_in_this_method": false, "net_moment_μB_per_formula_unit": 9.0, "magnetisation_T": 0.85, "site_moments_μB": {"Ni": 0.23, "Mn": 2.68, "O1": -0.03, "O2": -0.06}, "list_of_orders": [{"order": "parallel spins", "energy_meV_per_magnetic_atom": 0}, {"order": "spins opposed in none of the Mn–Mn pairs at 2.84 Å and all at 4.70 Å", "energy_meV_per_magnetic_atom": 0.1}, {"order": "spins opposed in 1/3 of the Mn–Mn pairs at 2.84 Å and 2/3 at 4.70 Å", "energy_meV_per_magnetic_atom": 3.6}, {"order": "spins opposed in 1/3 of the Mn–Mn pairs at 2.84 Å and 5/6 at 4.70 Å", "energy_meV_per_magnetic_atom": 3.9}]}, "structure": {"cell": {"a": 5.685, "c": 13.224}, "sites": [["Ni", "3a", 0, 0, 0], ["Mn", "9e", 0.5, 0, 0], ["O", "6c", 0, 0, 0.2618], ["O", "18h", 0.1645, 0.8355, 0.0715]], "relaxed_in": "r²SCAN+U+rVV10 (U = 2.4 eV on Ni and 1.7 eV on Mn)", "starting_structure": "a calculated one from the Alexandria database"}, "ground_state": {"method": "r²SCAN+U+rVV10", "program": "dft", "energy_above_hull_meV_per_atom": 130}, "notes_on_the_results": {"notes": ["By their coarse meshes of k-points, the list's energies can be several meV off.", "The magnetic order is undecided, since the lowest states are too close to rank with confidence. One of them has opposed spins and no net moment, and the values are for another.", "This is the lowest state found from 15 collinear starts. The list's distances and energies, per Mn, are from rougher runs with fewer k-points, on the structure relaxed from parallel spins. With the two compared states relaxed and with the full k-points, the best other state lies 0.1 meV per Mn higher. The gap depends on the order: in r²SCAN+U+rVV10 and on the same k-points, another state, with opposed spins and no net moment, has a gap that is 0.21 eV wider. The list leaves out further states, from +4.1 up."]}}